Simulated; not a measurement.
{"material": "amorphous Al₅₄Y₂₄Si₁₇B₅ oxide", "nominal_atomic_percent": {"Al": 20.89, "B": 1.93, "O": 61.32, "Si": 6.58, "Y": 9.28}, "how_its_cells_were_made": "The learned potential PET-MAD-S 1.6 cooled 6 melts of about 100 atoms (starting temperature 3600 to 4200 K) at 98 to 120 K/ps, with its pressure corrected to DFT's, to 45% of their starting temperature, and then to 300 K in a few ps. VASP, in r²SCAN+rVV10 without spin, then relaxed each glass's atoms and volume at 0 K. Springs kept the hot anions from pairing. So fast a quench leaves more disorder than a real glass has, and the composition may really crystallise or unmix.", "cell": "Number 5 of 6. One cell's values scatter about the glass's.", "atoms_in_the_cell": {"Al": 21, "B": 2, "O": 62, "Si": 7, "Y": 9}, "structure": {"method": "A learned potential's quench, last relaxed in r²SCAN+rVV10 by our DFT code.", "cubic_cell_side_angstrom": 10.544, "positions_angstrom": {"Al": [[2.15, 6.23, 3.07], [7.21, 8.77, 3.36], [4.34, 3.99, 2.85], [7.33, 0.51, 1.08], [2.44, 2.97, 6.01], [9.86, 7.25, 8.65], [10.46, 6.34, 0.84], [1.55, 3.19, 2.95], [3.21, 1.51, 8.67], [7.44, 5.92, 2.53], [5.34, 2.27, 0.6], [1.48, 8.95, 4.39], [5.95, 1.77, 7.71], [0.98, 5.69, 5.91], [9.4, 4.06, 4.12], [7.8, 5.53, 9.44], [7.49, 8.73, 9.36], [8.61, 1.61, 6.33], [5.33, 7.65, 8.33], [9.65, 0.51, 10.41], [4.48, 9.92, 10.4]], "B": [[5.73, 5.16, 0.94], [8.42, 2.59, 8.6]], "O": [[3.21, 9.19, 4.57], [4.43, 8.12, 6.89], [1.42, 6.32, 1.55], [4.98, 3.59, 4.42], [6.14, 5.98, 8.57], [3.51, 10.33, 8.91], [2.25, 2.38, 4.36], [10.47, 3.7, 2.81], [7.06, 8.25, 7.69], [5.75, 0.59, 0.2], [1.93, 2.22, 9.65], [9.96, 5.6, 4.9], [7.19, 5.34, 0.7], [9.15, 1.1, 1.49], [2.39, 6.14, 4.92], [0.68, 7.18, 9.81], [1.11, 4.02, 6.48], [2.7, 4.49, 2.8], [1.53, 1.93, 1.77], [7.93, 4.27, 3.17], [9.78, 8.91, 8.07], [3.44, 7.02, 8.89], [4.75, 2.35, 8.93], [6.2, 8.95, 4.87], [5.74, 5.67, 5.77], [8.98, 2.44, 4.72], [3.79, 6.97, 2.86], [5.66, 5.06, 2.39], [5.33, 0.29, 6.88], [8.47, 7.31, 9.87], [6.24, 3.12, 6.6], [9.27, 6.52, 2.25], [3.79, 4.05, 6.71], [0.74, 0.04, 10.52], [9.0, 5.82, 7.96], [4.19, 8.93, 1.3], [9.87, 4.95, 10.43], [1.09, 10.35, 3.47], [9.22, 2.91, 7.4], [3.28, 0.59, 0.71], [9.01, 8.87, 3.36], [7.31, 0.8, 5.32], [7.63, 1.44, 8.07], [7.75, 3.67, 9.27], [1.11, 9.16, 6.13], [4.92, 6.32, 0.51], [7.11, 10.46, 2.72], [7.81, 6.88, 4.1], [9.65, 0.17, 6.05], [9.41, 7.98, 5.66], [5.7, 8.73, 9.7], [2.64, 1.54, 7.02], [8.18, 10.07, 10.3], [4.54, 2.36, 2.22], [0.66, 7.54, 3.76], [6.32, 7.62, 2.28], [5.13, 4.01, 0.29], [1.0, 6.63, 7.47], [4.98, 0.73, 4.36], [6.97, 2.3, 1.38], [2.09, 4.94, 9.17], [9.48, 2.1, 9.62]], "Si": [[1.91, 6.53, 8.89], [5.94, 10.49, 5.39], [5.21, 4.15, 5.91], [10.06, 9.22, 6.52], [1.81, 1.17, 0.38], [9.52, 7.29, 3.86], [4.77, 7.48, 1.65]], "Y": [[3.15, 9.83, 6.83], [8.82, 3.43, 1.06], [0.25, 3.8, 8.65], [3.22, 0.53, 3.04], [9.62, 0.44, 3.54], [7.68, 6.65, 6.4], [6.61, 2.21, 3.62], [4.3, 4.8, 9.0], [4.4, 7.3, 4.96]]}}, "density": {"method": "The volume that VASP's r²SCAN+rVV10 gave after the learned potential's quench.", "known_error": "It was 4% from the measured density (root mean square) in 45 oxide glasses and dense films.", "g_per_cm3": 3.65}, "thermal_conductivity": {"method": "Calculated by the harmonic theory of Allen and Feldman, in r²SCAN+rVV10 without spin, by our plane-wave PAW DFT code. That relaxed the cell's atoms again at its volume, to 0.003 eV/Å, and found its force constants by perturbation theory, at 500 eV and Γ. They were interpolated to 4×4×4 wavevectors, with the long-ranged forces of the Born charges. A mode's diffusivity sums its couplings to the others by the heat flux, and we gave that sum's delta function a Gaussian's standard deviation of 1.4 meV, which is four spacings of the lower half of the modes. The modes have Bose–Einstein statistics, and the structure is frozen at every temperature. Anharmonicity, the long free paths of sound waves, any electrons' heat and a film's interfaces are left out.", "known_error": "It usually reads low, and it failed its check on films. For about 55 bulk oxide glasses at room temperature, it gave a median 0.8 of the measured value, and 0.65 to 1.1 for eight in ten. About a quarter of those were measured as diffusivities, which we multiplied by our own heat capacities. For 19 oxide and nitride films the median was 0.8 too, but that range was 0.5 to 1.6, and it predicted the changes between one laboratory's films no better than assuming none. In–Zn and In–Ga–Zn oxides read 0.45 to 0.75, and no oxide of Hf or Zr could be checked. Other temperatures are nearly unchecked, and the cold values can be much lower still, as Si₃N₄'s was at 100 K.", "at_300_k_w_per_m_k": 1.08, "along_x_y_and_z_at_300_k_w_per_m_k": [1.11, 1.07, 1.05], "by_temperature_w_per_m_k": {"100 K": 0.464, "150 K": 0.693, "200 K": 0.863, "250 K": 0.986, "300 K": 1.08, "400 K": 1.19, "500 K": 1.26, "600 K": 1.3}}, "dielectric_response": {"method": "Perturbation theory in r²SCAN+rVV10 by our DFT code, on a shifted 2×2×2 mesh, with the ions' part from the harmonic modes at Γ. One soft mode can dominate that part in a cell.", "known_error": "These weren't themselves checked against measurements. In 356 oxide cells both constants were a median 2% above those of a method in VASP, whose static constant erred by about 25% against measured oxides. That one was 1.6 to 1.8 times too high for five of nine films with much La or Zr, and only 0.4 to 0.6 of the four highest measured constants, those of Nb₂O₅, SrTa₂O₆, LaLuO₃ and a bismuth borate.", "electronic_dielectric_constant": 3.01, "static_dielectric_constant": 10.6, "mean_born_charges_e": {"Al": 2.78, "B": 2.27, "O": -1.91, "Si": 3.25, "Y": 3.67}}, "run_times": ["r²SCAN+rVV10 relaxation, perturbation theory with a field and Allen–Feldman sums in our DFT code (101 atoms): 391 s on 16 vCPUs (AMD EPYC)."]}